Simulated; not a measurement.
{"formula": "RbWO(P2O7)", "space_group": "P2_1/c", "property": "phonon spectrum", "method": {"name": "harmonic phonons by finite displacements in r²SCAN+U", "program": "The DFT code for the forces and phonopy 4.13 for the dynamical matrices, with our own scripts for the force constants, their interpolation and the sums", "known_error": "In our tests of r²SCAN on magnetic insulators, mostly with a U, the highest optical frequency at Γ, without any longitudinal shift, was typically 1% from the measured one and at worst 35% (17 crystals), and the entropy, which lacks the spins' part, up to 22% too low (4). Those tests had phonopy's usual interpolation, and not this one, which hasn't been tested against measurement. It's least sure for the softest sound waves, which it can make too stiff or too soft, and so for the displacements, above all in layers, chains or molecules."}, "notes": ["The force constants are from frozen waves at 8 distinct wavevectors, on a superlattice that is at least 10 Å across. One further wave was calculated apart, and the interpolation doesn't use it.", "The LO–TO splitting is from Born charges and ε∞ found by perturbation theory with PBEsol+U, on the crystal as relaxed in PBEsol+U, with a U of 6.2 eV on W, so the longitudinal modes and the highest frequency are less sure than the rest.", "The optical frequencies at Γ are without the shift of the longitudinal modes.", "The sums over the modes are given whether or not the crystal survives to each temperature, and leave out anharmonicity, thermal expansion and the spins' part.", "An instability between the calculated wavevectors could be missed, as could a weak one to a uniform strain.", "The Debye temperature is that of a Debye spectrum with the same mean frequency, and can lie far from the usual one, which rests on the sound waves.", "Wavevectors q are in the reciprocal axes of the conventional cell.", "The values leave out spin–orbit coupling.", "The remaining notes are on the crystal's structure and ground state.", "The gap in r²SCAN+U may be too narrow, but a U on Mo or W can also open a gap in a crystal that is really a metal.", "The magnetic orders were compared without spin–orbit coupling, which is strong on W, and can change which is lowest.", "r²SCAN+U can choose the wrong magnetic order, or give one to a crystal that really has none.", "A U can give moments to a compound with one d electron that really has none, as it does the metal SrVO₃, and VO₂, whose ions really pair."], "caution": "The crystal's structure or ground state is in some doubt; see the notes after the results.", "values": {"has_imaginary_modes": false, "highest_frequency_cm-1": 1297, "optical_frequencies_at_gamma_cm-1": [26, 49, 50, 55, 57, 59, 60, 62, 67, 67, 69, 76, 76, 80, 83, 85, 92, 92, 92, 93, 94, 108, 110, 115, 131, 134, 136, 139, 148, 150, 153, 153, 159, 163, 164, 186, 188, 190, 191, 198, 201, 203, 209, 211, 217, 225, 225, 231, 236, 237, 245, 245, 253, 255, 256, 260, 267, 281, 295, 296, 301, 303, 304, 318, 318, 334, 340, 349, 350, 362, 362, 373, 381, 383, 384, 390, 399, 402, 404, 408, 416, 458, 460, 462, 466, 496, 502, 509, 511, 518, 520, 523, 538, 569, 574, 574, 576, 608, 610, 611, 618, 621, 621, 621, 624, 736, 739, 745, 746, 911, 916, 936, 951, 971, 973, 974, 1016, 1016, 1020, 1021, 1034, 1050, 1051, 1051, 1058, 1070, 1072, 1072, 1086, 1111, 1111, 1115, 1128, 1139, 1142, 1196, 1208, 1242, 1261, 1271, 1273], "highest_longitudinal_frequency_at_gamma_cm-1": 1297, "frequencies_at_zone_boundary_cm-1": {"q = (0, 1/2, 0)": [20, 20, 38, 38, 52, 52, 53, 53, 56, 56, 62, 62, 65, 65, 77, 77, 82, 82, 86, 86, 89, 89, 97, 97, 105, 105, 127, 127, 134, 134, 142, 142, 154, 154, 156, 156, 168, 168, 176, 176, 191, 191, 200, 200, 211, 211, 216, 216, 231, 231, 232, 232, 245, 245, 249, 249, 255, 255, 261, 261, 286, 286, 297, 297, 313, 313, 321, 321, 336, 336, 358, 358, 364, 364, 379, 379, 383, 383, 390, 390, 407, 407, 413, 413, 460, 460, 466, 466, 504, 504, 512, 512, 518, 518, 530, 530, 572, 572, 576, 576, 610, 610, 616, 616, 621, 621, 623, 623, 737, 737, 746, 746, 925, 925, 956, 956, 971, 971, 1010, 1010, 1018, 1018, 1021, 1021, 1051, 1051, 1058, 1058, 1071, 1071, 1079, 1079, 1110, 1110, 1124, 1124, 1140, 1140, 1217, 1217, 1268, 1268, 1272, 1272], "q = (0, 0, 1/2)": [24, 24, 31, 31, 45, 45, 52, 52, 60, 60, 64, 64, 71, 71, 75, 75, 83, 83, 87, 87, 91, 91, 93, 93, 110, 110, 127, 127, 131, 131, 152, 152, 154, 154, 158, 158, 163, 163, 180, 180, 192, 192, 204, 204, 208, 208, 216, 216, 226, 226, 233, 233, 241, 241, 249, 249, 255, 255, 264, 264, 288, 288, 298, 298, 305, 305, 318, 318, 336, 336, 355, 355, 363, 363, 371, 371, 383, 383, 397, 397, 403, 403, 413, 413, 457, 457, 465, 465, 500, 500, 510, 510, 520, 520, 544, 544, 572, 572, 576, 576, 609, 609, 614, 614, 621, 621, 623, 623, 742, 742, 743, 743, 915, 915, 952, 952, 975, 975, 1016, 1016, 1020, 1020, 1034, 1034, 1051, 1051, 1058, 1058, 1071, 1071, 1078, 1078, 1111, 1111, 1124, 1124, 1140, 1140, 1203, 1203, 1247, 1247, 1290, 1290], "q = (0, 1/2, 1/2)": [38, 38, 41, 41, 43, 43, 51, 51, 56, 56, 62, 62, 72, 72, 77, 77, 82, 82, 84, 84, 91, 91, 97, 97, 110, 110, 127, 127, 132, 132, 139, 139, 153, 153, 158, 158, 164, 164, 187, 187, 189, 189, 201, 201, 207, 207, 215, 215, 230, 230, 234, 234, 242, 242, 253, 253, 256, 256, 260, 260, 285, 285, 295, 295, 315, 315, 318, 318, 337, 337, 358, 358, 362, 362, 377, 377, 383, 383, 388, 388, 407, 407, 411, 411, 460, 460, 464, 464, 500, 500, 511, 511, 519, 519, 537, 537, 573, 573, 576, 576, 612, 612, 612, 612, 622, 622, 623, 623, 741, 741, 743, 743, 928, 928, 950, 950, 979, 979, 1009, 1009, 1019, 1019, 1020, 1020, 1051, 1051, 1056, 1056, 1074, 1074, 1075, 1075, 1114, 1114, 1123, 1123, 1139, 1139, 1215, 1215, 1247, 1247, 1288, 1288], "q = (1/2, 0, 0)": [43, 51, 52, 55, 60, 62, 64, 65, 71, 72, 72, 76, 80, 82, 83, 85, 89, 91, 91, 91, 96, 102, 112, 124, 125, 127, 130, 135, 140, 144, 148, 151, 153, 155, 160, 160, 174, 181, 183, 193, 193, 194, 203, 209, 213, 214, 218, 221, 224, 232, 233, 233, 238, 244, 248, 248, 258, 259, 259, 262, 280, 287, 288, 289, 300, 301, 314, 320, 335, 339, 346, 351, 352, 356, 356, 361, 372, 376, 386, 388, 404, 410, 413, 414, 445, 453, 462, 463, 500, 500, 505, 505, 511, 523, 523, 526, 575, 582, 585, 586, 603, 616, 619, 620, 629, 629, 634, 639, 738, 740, 740, 745, 911, 911, 918, 919, 969, 970, 970, 972, 1032, 1033, 1042, 1046, 1050, 1051, 1054, 1056, 1080, 1088, 1089, 1089, 1116, 1119, 1132, 1134, 1210, 1218, 1220, 1225, 1227, 1235, 1237, 1242], "q = (1/2, 1/2, 0)": [47, 47, 57, 57, 59, 59, 64, 64, 71, 71, 75, 75, 76, 76, 84, 84, 90, 90, 91, 91, 109, 109, 115, 115, 122, 122, 134, 134, 140, 140, 152, 152, 156, 156, 159, 159, 172, 172, 188, 188, 195, 195, 205, 205, 218, 218, 218, 218, 230, 230, 235, 235, 239, 239, 248, 248, 256, 256, 263, 263, 283, 283, 288, 288, 304, 304, 310, 310, 342, 342, 346, 346, 353, 353, 362, 362, 370, 370, 388, 388, 409, 409, 412, 412, 454, 454, 457, 457, 502, 502, 504, 504, 517, 517, 523, 523, 578, 578, 586, 586, 609, 609, 619, 619, 632, 632, 635, 635, 739, 739, 743, 743, 914, 914, 915, 915, 970, 970, 971, 971, 1035, 1035, 1038, 1038, 1054, 1054, 1056, 1056, 1084, 1084, 1089, 1089, 1117, 1117, 1133, 1133, 1216, 1216, 1222, 1222, 1227, 1227, 1241, 1241], "q = (1/2, 1/2, 1/2)": [49, 49, 49, 49, 59, 59, 65, 65, 73, 73, 74, 74, 81, 81, 82, 82, 90, 90, 92, 92, 105, 105, 110, 110, 124, 124, 132, 132, 144, 144, 151, 151, 155, 155, 157, 157, 175, 175, 188, 188, 198, 198, 203, 203, 218, 218, 218, 218, 231, 231, 233, 233, 240, 240, 248, 248, 259, 259, 260, 260, 286, 286, 286, 286, 306, 306, 309, 309, 340, 340, 342, 342, 356, 356, 359, 359, 374, 374, 389, 389, 410, 410, 411, 411, 453, 453, 457, 457, 502, 502, 504, 504, 517, 517, 523, 523, 580, 580, 584, 584, 610, 610, 618, 618, 632, 632, 636, 636, 740, 740, 742, 742, 914, 914, 914, 914, 970, 970, 971, 971, 1035, 1035, 1037, 1037, 1054, 1054, 1056, 1056, 1083, 1083, 1089, 1089, 1118, 1118, 1133, 1133, 1217, 1217, 1223, 1223, 1228, 1228, 1238, 1238], "q = (1/2, 0, 1/2)": [50, 50, 53, 53, 59, 59, 70, 70, 71, 71, 73, 73, 76, 76, 85, 85, 89, 89, 95, 95, 100, 100, 114, 114, 121, 121, 130, 130, 141, 141, 150, 150, 157, 157, 162, 162, 178, 178, 186, 186, 193, 193, 205, 205, 214, 214, 225, 225, 230, 230, 233, 233, 239, 239, 250, 250, 256, 256, 260, 260, 282, 282, 289, 289, 302, 302, 317, 317, 338, 338, 347, 347, 352, 352, 362, 362, 370, 370, 392, 392, 406, 406, 414, 414, 448, 448, 464, 464, 500, 500, 505, 505, 516, 516, 525, 525, 579, 579, 585, 585, 608, 608, 620, 620, 629, 629, 637, 637, 739, 739, 742, 742, 910, 910, 918, 918, 969, 969, 972, 972, 1032, 1032, 1043, 1043, 1051, 1051, 1055, 1055, 1083, 1083, 1091, 1091, 1118, 1118, 1133, 1133, 1213, 1213, 1228, 1228, 1228, 1228, 1237, 1237]}, "dispersion_cm-1": {"(ζ, 0, 0)": {"ζ = 0": [0, 0, 0, 26, 49, 50, 55, 57, 59, 60, 67, 67, 67, 69, 75, 77, 80, 83, "…", 1208, 1242, 1261, 1271, 1277], "ζ = 1/4*": [37, 40, 41, 49, 51, 56, 58, 65, 67, 68, 72, 74, 75, 78, 81, "…", 1214, 1238, 1245, 1257, 1260], "ζ = 1/2": [43, 51, 52, 55, 60, 62, 64, 65, 71, 72, 72, 76, 80, 82, 83, "…", 1225, 1227, 1235, 1237, 1242]}, "(0, ζ, 0)": {"ζ = 0": [0, 0, 0, 26, 49, 50, 55, 57, 59, 60, 61, 67, 68, 69, 75, 77, 80, "…", 1242, 1253, 1270, 1271, 1273], "ζ = 1/4*": [11, 20, 25, 31, 47, 51, 52, 54, 60, 61, 62, 64, 68, 69, 75, "…", 1232, 1260, 1271, 1272, 1272], "ζ = 1/2": [20, 20, 38, 38, 52, 52, 53, 53, 56, 56, 62, 62, 65, 65, 77, 77, 83, 83, 86, 86, 89, 89, 97, 97, 105, 105, 127, 127, 134, 134, "…", 1124, 1124, 1140, 1140, 1217, 1217, 1268, 1268, 1272, 1272]}, "(0, 0, ζ)": {"ζ = 0": [0, 0, 0, 26, 49, 50, 55, 57, 59, 60, 65, 67, 67, 69, 75, 78, 80, "…", 1208, 1242, 1261, 1271, 1297], "ζ = 1/4*": [12, 16, 25, 32, 43, 47, 52, 58, 58, 61, 64, 64, 69, 72, 77, 79, "…", 1207, 1243, 1254, 1280, 1296], "ζ = 1/2": [24, 24, 31, 31, 45, 45, 52, 52, 61, 61, 64, 64, 71, 71, 75, 75, 83, 83, 87, 87, 91, 91, 93, 93, 110, 110, 127, 127, 131, 131, "…", 1124, 1124, 1140, 1140, 1203, 1203, 1247, 1247, 1290, 1290]}}, "density_of_states": {"bin_width_cm-1": 100, "percent_of_modes": [15, 14, 14, 11, 6, 8, 6, 3, 0, 5, 8, 4, 5]}, "mean_frequency_cm-1": 471, "mean_frequency_by_element_cm-1": {"Rb": 77, "W": 182, "P": 651, "O": 512}, "debye_temperature_of_the_mean_frequency_K": 905, "widest_gap_cm-1": 162, "branch_groups": [{"branches": 84, "range_cm-1": [0, 416], "kinetic_energy_percent": {"O": 64, "Rb": 14, "W": 14}}, {"branches": 4, "range_cm-1": [445, 467], "kinetic_energy_percent": {"O": 90}}, {"branches": 8, "range_cm-1": [495, 544], "kinetic_energy_percent": {"O": 67, "P": 32}}, {"branches": 4, "range_cm-1": [569, 588], "kinetic_energy_percent": {"O": 65, "P": 33}}, {"branches": 8, "range_cm-1": [603, 639], "kinetic_energy_percent": {"O": 65, "P": 33}}, {"branches": 4, "range_cm-1": [736, 748], "kinetic_energy_percent": {"P": 51, "O": 48}}, {"branches": 4, "range_cm-1": [910, 959], "kinetic_energy_percent": {"O": 80, "P": 20}}, {"branches": 16, "range_cm-1": [969, 1103], "kinetic_energy_percent": {"O": 81, "P": 17}}, {"branches": 12, "range_cm-1": [1109, 1297], "kinetic_energy_percent": {"O": 65, "P": 35}}], "zero_point_energy_meV_per_atom": 87.7, "vibrational_free_energy_meV_per_atom": {"50 K": 87, "100 K": 85, "200 K": 75, "298 K": 57, "600 K": -27, "1000 K": -191}, "vibrational_entropy_J_per_K_mol_atoms": {"50 K": 2.3, "100 K": 6.3, "200 K": 13.7, "298 K": 19.8, "600 K": 33.3, "1000 K": 44.8}, "isochoric_heat_capacity_J_per_K_mol_atoms": {"50 K": 3.9, "100 K": 8.0, "200 K": 13.4, "298 K": 16.7, "600 K": 21.6, "1000 K": 23.5}, "isochoric_specific_heat_at_298_K_J_per_g_K": 0.436, "mean_on_site_force_constant_N_per_m": {"Rb": 35, "W": 695, "P": 1026, "O": 368}, "rms_displacement_along_one_axis_at_298_K_Å": {"Rb": 0.142, "W": 0.08, "P": 0.082, "O": 0.117}, "rms_displacement_along_one_axis_at_0_K_Å": {"Rb": 0.054, "W": 0.03, "P": 0.04, "O": 0.062}, "rms_displacement_by_axis_at_298_K_Å": {"Rb": {"a": 0.143, "b": 0.128, "c": 0.136}, "W": {"a": 0.07, "b": 0.087, "c": 0.081}, "P": {"a": 0.076, "b": 0.081, "c": 0.087}, "O": {"a": 0.112, "b": 0.119, "c": 0.118}}}, "structure": {"cell": {"a": 5.105, "b": 11.981, "c": 12.77, "beta": 112.93}, "sites": [["Rb", "4e", 0.2041, 0.1229, 0.4646], ["W", "4e", 0.4142, 0.1059, 0.174], ["P", "4e", 0.1023, 0.7064, 0.8336], ["P", "4e", 0.1189, 0.0721, 0.8744], ["O", "4e", 0.0625, 0.2012, 0.1363], ["O", "4e", 0.0838, 0.1833, 0.8002], ["O", "4e", 0.1421, 0.6031, 0.9018], ["O", "4e", 0.1796, 0.5366, 0.639], ["O", "4e", 0.252, 0.5158, 0.3255], ["O", "4e", 0.2993, 0.1098, 0.9929], ["O", "4e", 0.3863, 0.7483, 0.3359], ["O", "4e", 0.4832, 0.6023, 0.1819]], "relaxed_in": "r²SCAN+U (U = 3 eV on W)", "starting_structure": "a calculated one from the Materials Project"}, "ground_state": {"method": "r²SCAN+U", "program": "dft", "energy_above_hull_meV_per_atom": 0, "magnetic_order": "ferromagnetic", "kind_of_order_is_decided_in_this_method": false}, "notes_on_the_results": {"notes": ["For the interpolation, each force constant, apart from the dipoles' part, which is summed by Ewald's method, is shared among its pair's periodic images, with weights that fall as the seventh power of their distance, and the shares are then adjusted to meet Born and Huang's conditions of rotational invariance and zero stress. That leaves the modes at the superlattice's own wavevectors as they were calculated.", "Calculated apart, the lowest mode is 33 cm⁻¹ at q = (1/5, 0, −3/5), where the interpolation gives 34.", "The zone's boundary is listed only where a wave doubles the cell. The softest mode there has 30% of its kinetic energy on W, 30% on O, 28% on Rb and 11% on P. O moves furthest.", "The forces are those of its calculated ferromagnetic order at 0 K.", "The dispersion's lines are in the reciprocal axes of the conventional cell, and run from Γ up to the wave that doubles the primitive cell. A point with * is interpolated, which is least sure for the lowest branches, and can make a real mode imaginary, or an imaginary one real. At ζ = 0 the longitudinal modes have their shift for that direction. Only the lowest and the highest modes are listed, and … stands for the rest.", "The remaining notes are on the crystal's structure and ground state.", "The magnetic order is undecided, since the lowest states are too close to rank with confidence.", "The gap depends on the order: in r²SCAN+U and on the same k-points, another state, with opposed spins and no net moment, has a gap that is 0.27 eV wider."]}, "run_times": {"this_property": ["r²SCAN+U single point, 359 runs (spin-polarised): from 32 s (48 atoms, 32 k-points) to 19 min (240 atoms, 8 k-points) on 16 vCPUs, summing to 13 h.", "r²SCAN+U single point, 5 runs (240 atoms, 8 k-points, spin-polarised): 7.2 to 7.6 min each on 32 vCPUs (Intel Xeon), summing to 37 min.", "PBEsol+U single point, 3 runs (48 atoms, spin-polarised): from 11 s to 32 s (both of those: 12 k-points) on 16 vCPUs, summing to 74 s.", "PBEsol+U search for the lowest filling of the orbitals (48 atoms, 4 k-points, spin-polarised, light settings): 8.8 min on 4 vCPUs (Intel Xeon).", "PBEsol+U relaxation (48 atoms, 12 k-points, spin-polarised, 10 steps): 41 s on 16 vCPUs (AMD EPYC).", "PBEsol+U single point with band energies, 3 runs (48 atoms, 72 k-points, spin-polarised): from 27 s (bands at 10 k-points) to 75 s (bands at 63 k-points) on 16 vCPUs (AMD EPYC), summing to 2.4 min.", "PBEsol+U DFPT permittivity and Born charges with their ground state (48 atoms, 12 k-points, further k-points of its own for the field's response, spin-polarised): 80 s on 16 vCPUs (AMD EPYC).", "phonopy, phonon spectrum and thermal properties from given force constants (48 atoms): 15 s on 4 vCPUs (AMD EPYC).", "phonopy, phonon spectrum and thermal properties from given force constants (48 atoms): 2.0 min on 1 vCPU (Intel Xeon).", "phonopy, phonon density of states from given force constants (48 atoms): 18 s on 1 vCPU (Intel Xeon).", "phonopy, phonon dispersion from given force constants (48 atoms): 3 s on 1 vCPU (Intel Xeon).", "Together these used 228 vCPU-hours."]}}